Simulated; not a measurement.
{"formula": "ZnFe2F6", "space_group": "P4_2/mnm", "property": "band gap", "method": {"name": "HSE06, without phonons or spin–orbit coupling", "program": "dft", "known_error": "In our tests on 44 magnetic insulators of 3d metals, HSE06 missed the measured gap, mostly an edge of absorption, by 0.7 eV on average, and was usually too wide."}, "notes": ["Excitations within a partly filled d shell can absorb light far below this gap.", "The remaining notes are on the crystal's structure and ground state.", "r²SCAN+U can choose the wrong magnetic order, or give one to a crystal that really has none."], "values": {"band_gap_eV": 3.24, "gap_type": "direct", "valence_top_at": "Γ", "conduction_bottom_at": "Γ", "least_direct_gap_eV": 3.24, "sizes_of_the_largest_moments_within_atomic_spheres_μB": {"Fe": 3.47}}, "structure": {"cell": {"a": 4.701, "c": 9.769}, "sites": [["Zn", "2a", 0, 0, 0], ["Fe", "4e", 0, 0, 0.3336], ["F", "4f", 0.2987, 0.2987, 0], ["F", "8j", 0.3022, 0.3022, 0.3373]], "relaxed_in": "r²SCAN+U (U = 2.5 eV on Fe)", "starting_structure": "a calculated one from the Alexandria database"}, "ground_state": {"method": "r²SCAN+U", "program": "dft", "energy_above_hull_meV_per_atom": 3, "band_gap_eV": 2.52, "magnetic_order": "antiferromagnetic"}, "run_times": {"this_property": ["HSE06 single point with band energies (18 atoms, 75 k-points, bands at 1 k-point, spin-polarised): 85 s on 16 vCPUs (AMD EPYC)."]}}